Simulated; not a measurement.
{"formula": "CoAuSe2", "space_group": "P2_1/m", "property": "optical response and colour of a metal", "method": {"name": "r²SCAN", "program": "dft", "known_error": "In our tests on 21 metals, its reflectance near 633 nm missed the measured one by 4 percentage points in the median, but by 19 to 28 in copper, TiN and AuAl₂, and in an earlier test by 38 in VN."}, "notes": ["The spectrum is that of independent particles, without local fields or spin–orbit coupling. The free electrons' damping isn't calculated, but taken as 0.1 eV. The transitions between bands are smeared by 0.1 eV, and their lifetimes, which would smooth peaks and dips, are left out.", "A reflectance is a flat surface's at normal incidence, and the colour is that of its mirror reflection in daylight. They and ε are means over polarisations. The film is free-standing and has that mean ε, and the sunlight is AM1.5G. The sphere is far smaller than the wavelength, and a value for a range is a mean over photon energy. The dip is the lowest clear local minimum from 390 to 750 nm, and its place is only rough.", "r²SCAN puts the filled d bands of Au too high, so any transitions from them begin too low, in a true metal by some tenths of an eV."], "caution": "Some of these results are doubtful; see the notes after them.", "values": {"unscreened_plasma_energy_of_free_electrons_eV": null, "polarisation_of_plasmon_and_onset": "none, as they are those of the mean ε", "lowest_plasmon_eV": null, "interband_onset_eV": 1.05, "reflectance_percent": {"450 nm": 38, "550 nm": 46, "633 nm": 46, "650 nm": 45}, "permittivity_at_633_nm": {"ε1": 16, "ε2": 16}, "dip_in_reflectance": {"wavelength_nm": 410, "reflectance_percent": 35}, "interband_ε2": {"0.5 eV": 0.0, "0.75 eV": 0.03, "1 eV": 0.39, "1.25 eV": 6.6, "1.5 eV": 12, "2 eV": 17, "3 eV": 8.6, "5 eV": 7.6}, "colour_CIELAB": {"L*": 73, "a*": -3, "b*": 8, "C*": 9}, "sunlight_absorbed_by_an_opaque_piece_percent": 57, "daylight_through_a_10_nm_film_percent": 26, "width_of_hyperbolic_range_eV": 0.0, "absorption_of_a_small_sphere_in_water_um2_per_um3": {"400 to 700 nm": 12, "700 to 1350 nm": 1.8}, "mean_interband_ε2_from_800_to_2500_nm": 3.6}, "structure": {"cell": {"a": 6.133, "b": 3.54, "c": 7.55, "beta": 105.71}, "sites": [["Co", "2e", 0.2496, 0.25, 0.0026], ["Au", "2e", 0.7719, 0.25, 0.4989], ["Se", "2e", 0.6409, 0.25, 0.1645], ["Se", "2e", 0.8639, 0.25, 0.8334]], "relaxed_in": "r²SCAN", "starting_structure": "a calculated one from the Alexandria database"}, "ground_state": {"method": "r²SCAN", "program": "dft", "energy_above_hull_meV_per_atom": 0, "magnetic_order": "none"}, "notes_on_the_results": {"notes": ["In this method it is a semimetal, whose few free carriers depend on how the Fermi level is smeared. Their plasma energy comes out about 0.3 eV, which is too rough to count as a value, and the plasmon gets none either.", "Up to 8 eV, the mean ε₂ of the transitions between bands has local peaks of 18 at 2.2 eV and 16 at 4.0 eV. It first reaches 1 at 1.05 eV.", "At 633 nm, depending on the polarisation, the reflectance runs from 42 to 47%, a contrast of 5 points.", "The absorption of a small sphere of it in water has no strong, clear peak between 0.5 and 5 eV, but rises to 62 μm² per μm³ by 5 eV. The sphere's plasmon needs ε₁ near −3.5 and a small ε₂.", "From 5.54 eV to 8 eV, the highest that is looked at, ε₁ is negative for one polarisation and positive for another, and that is the widest of several such stretches. But to count as hyperbolic it has to be larger in size than ε₂ in both, and no such range is 0.05 eV wide. Within that stretch it comes nearest at 7.08 eV, where ε is −3.1 + 4.9i perpendicular to the ab plane and 2.0 + 3.2i along b.", "The remaining notes are on the crystal's structure and ground state.", "The ground state's bands, in r²SCAN, touch or overlap only slightly, and that functional can close a real gap.", "Spin–orbit coupling takes the ground state's density of states at the Fermi level from 0.05 to 0.09 per eV per atom."]}, "run_times": {"this_property": ["r²SCAN single point with independent-particle optics (8 atoms, 360 k-points, 180-point k-mesh for the optics, 124 bands, k·p interpolation between the k-points): 2.0 min on 4 vCPUs (Intel Xeon)."]}}